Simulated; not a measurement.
{"formula": "C4H13Na5O16P2", "space_group": "C2/c", "property": "electric field gradients and quadrupole couplings", "method": {"name": "r²SCAN+rVV10", "program": "dft", "known_error": "In our tests on 74 crystals, 83 quadrupole couplings of various elements lay typically 10% from the measured ones, and within 25% four times in five, though small ones can be far off."}, "notes": ["The gradients are for atoms at rest. Vzz is the tensor's principal value of largest size. A coupling is the size of eQVzz/h, for the isotope's tabulated quadrupole moment Q (Stone, IAEA, INDC(NDS)-0833, 2021). A site's number counts its element's sites in the structure's order.", "Our tests had no ²H. Where water or a CH₃, NH₃ or NH₄ group turns, a measured coupling is an average, and can be far smaller.", "The remaining notes are on the crystal's structure and ground state.", "The gap in r²SCAN+rVV10 is typically 20 to 30% too narrow, by our tests."], "caution": "Some of these results are doubtful; see the notes after them.", "values": {"sites": {"Na1": {"Vzz_1e21_V_per_m2": -0.78, "asymmetry": 0.36, "Vzz_axis": "at 39° to its shortest bond (to O)", "isotope": "23Na", "quadrupole_coupling_size_MHz": 1.96, "highest_NQR_line_MHz": 1.0}, "Na2": {"Vzz_1e21_V_per_m2": -1.58, "asymmetry": 0.94, "Vzz_axis": "towards a neighbouring O", "isotope": "23Na", "quadrupole_coupling_size_MHz": 3.97, "highest_NQR_line_MHz": 2.26}, "Na3": {"Vzz_1e21_V_per_m2": 1.22, "asymmetry": 0.8, "Vzz_axis": "at 73° to its shortest bond (to O)", "isotope": "23Na", "quadrupole_coupling_size_MHz": 3.07, "highest_NQR_line_MHz": 1.69}, "H1": {"Vzz_1e21_V_per_m2": 0.44, "asymmetry": 0.81, "isotope": "2H", "quadrupole_coupling_size_MHz": 0.031, "highest_NQR_line_MHz": 0.029}, "H2": {"Vzz_1e21_V_per_m2": 3.49, "asymmetry": 0.11, "isotope": "2H", "quadrupole_coupling_size_MHz": 0.241, "highest_NQR_line_MHz": 0.187}, "H3": {"Vzz_1e21_V_per_m2": 3.43, "asymmetry": 0.11, "isotope": "2H", "quadrupole_coupling_size_MHz": 0.237, "highest_NQR_line_MHz": 0.184}, "H4": {"Vzz_1e21_V_per_m2": 2.63, "asymmetry": 0.08, "isotope": "2H", "quadrupole_coupling_size_MHz": 0.182, "highest_NQR_line_MHz": 0.14}, "H5": {"Vzz_1e21_V_per_m2": 3.55, "asymmetry": 0.11, "isotope": "2H", "quadrupole_coupling_size_MHz": 0.246, "highest_NQR_line_MHz": 0.191}, "H6": {"Vzz_1e21_V_per_m2": 3.31, "asymmetry": 0.12, "isotope": "2H", "quadrupole_coupling_size_MHz": 0.229, "highest_NQR_line_MHz": 0.178}, "H7": {"Vzz_1e21_V_per_m2": 2.63, "asymmetry": 0.08, "isotope": "2H", "quadrupole_coupling_size_MHz": 0.182, "highest_NQR_line_MHz": 0.14}, "C1": {"Vzz_1e21_V_per_m2": 4.38, "asymmetry": 0.15}, "C2": {"Vzz_1e21_V_per_m2": 4.0, "asymmetry": 0.24}, "P": {"Vzz_1e21_V_per_m2": 4.99, "asymmetry": 0.81}, "O1": {"Vzz_1e21_V_per_m2": 8.88, "asymmetry": 0.52, "isotope": "17O", "quadrupole_coupling_size_MHz": 5.5, "highest_NQR_line_MHz": 1.57}, "O2": {"Vzz_1e21_V_per_m2": -13.2, "asymmetry": 0.87, "isotope": "17O", "quadrupole_coupling_size_MHz": 8.15, "highest_NQR_line_MHz": 2.2}, "O3": {"Vzz_1e21_V_per_m2": -12.8, "asymmetry": 0.9, "isotope": "17O", "quadrupole_coupling_size_MHz": 7.93, "highest_NQR_line_MHz": 2.13}, "O4": {"Vzz_1e21_V_per_m2": 7.68, "asymmetry": 0.23, "isotope": "17O", "quadrupole_coupling_size_MHz": 4.75, "highest_NQR_line_MHz": 1.41}, "O5": {"Vzz_1e21_V_per_m2": 7.74, "asymmetry": 0.11, "isotope": "17O", "quadrupole_coupling_size_MHz": 4.79, "highest_NQR_line_MHz": 1.43}, "O6": {"Vzz_1e21_V_per_m2": -11.9, "asymmetry": 0.64, "isotope": "17O", "quadrupole_coupling_size_MHz": 7.35, "highest_NQR_line_MHz": 2.06}, "O7": {"Vzz_1e21_V_per_m2": -13.2, "asymmetry": 0.49, "isotope": "17O", "quadrupole_coupling_size_MHz": 8.15, "highest_NQR_line_MHz": 2.34}, "O8": {"Vzz_1e21_V_per_m2": 16.5, "asymmetry": 0.63, "isotope": "17O", "quadrupole_coupling_size_MHz": 10.2, "highest_NQR_line_MHz": 2.87}}}, "structure": {"cell": {"a": 6.864, "b": 17.675, "c": 12.978, "beta": 97.39}, "sites": [["Na", "4e", 0, 0.3277, 0.25], ["Na", "8f", 0.1123, 0.1554, 0.8561], ["Na", "8f", 0.1874, 0.4854, 0.6022], ["H", "4a", 0, 0, 0], ["H", "8f", 0.0245, 0.3833, 0.4419], ["H", "8f", 0.0111, 0.2984, 0.0271], ["H", "8f", 0.1087, 0.1335, 0.1394], ["H", "8f", 0.1676, 0.2246, 0.5899], ["H", "8f", 0.1484, 0.186, 0.479], ["H", "8f", 0.1315, 0.3687, 0.8518], ["C", "8f", 0.2436, 0.1204, 0.191], ["C", "8f", 0.2447, 0.3273, 0.7145], ["P", "8f", 0.2124, 0.0283, 0.6489], ["O", "8f", 0.0034, 0.023, 0.5872], ["O", "8f", 0.0736, 0.2096, 0.5301], ["O", "8f", 0.0633, 0.3399, 0.0725], ["O", "8f", 0.1336, 0.4748, 0.4245], ["O", "8f", 0.2248, 0.0935, 0.7237], ["O", "8f", 0.2338, 0.2574, 0.732], ["O", "8f", 0.2481, 0.3567, 0.6265], ["O", "8f", 0.2425, 0.0441, 0.2251]], "relaxed_in": "r²SCAN+rVV10", "starting_structure": "a measured one from the Crystallography Open Database"}, "ground_state": {"method": "r²SCAN+rVV10", "program": "dft", "energy_above_hull_meV_per_atom": 75, "magnetic_order": "none"}, "notes_on_the_results": {"notes": ["Where the asymmetry is near 1, Vzz's sign and axis say little."]}, "run_times": {"this_property": ["r²SCAN+rVV10 single point with electric field gradients (80 atoms, 75 k-points): 36 s on 16 vCPUs (AMD EPYC)."]}}